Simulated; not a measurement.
{"series": "Responses to fields and strains: ZrO2 with n Si on cation sites, in a cell of 32 formula units, as a (111) film at +2% strain", "what_changes": "the number n", "about": "These values are gathered from the members' own records, and the series may have further members that aren't given here. A pair of members is compared in the methods that have both. The methods disagree on it if two put it in opposite orders, each by more than any stated margin, and it's otherwise too close to tell if one is within that margin. Signs are counted likewise. A percentage is null where the mean size is within the margin. Agreement between methods doesn't show that they're right.", "quantities": [{"quantity": "the tetragonal phase's static permittivity normal to the film, with its fourfold axis at about 55° to the film's normal", "methods_and_checks": ["DFT, for one domain at 0 K, from structures that the learned potential PET-MAD proposed. Each functional has its own relaxations. Against measurements, the static permittivity of stress-free cells in r²SCAN+rVV10 had errors of −31 to +145% (8 values) in HfO2 and its alloys and −11 to +27% (6 values) in ZrO2 and its alloys."], "members": [{"member": "n = 0 (Zr32O64)", "r²SCAN+rVV10": 32.8, "r²SCAN": 33.8, "PBEsol": 34.2, "LDA": 31.1}, {"member": "n = 2 (Zr30Si2O64)", "note": "In every method the tetragonal cell has distorted with the cell's own period, and only 27 to 40% of the Hf and Zr that could have eight bonds keep them. That can halve its permittivity.", "r²SCAN+rVV10": 25.3, "r²SCAN": 25.7, "PBEsol": 26.3, "LDA": 24.9}], "agreement": {"margin": 0.3, "all methods": {"on_each_member's_sign": {"agree": 2, "disagree": 0}, "on_each_pair's_order": {"agree": 1, "disagree": 0}}, "r²SCAN against r²SCAN+rVV10": {"on_each_member's_sign": {"agree": 2, "disagree": 0}, "on_each_pair's_order": {"agree": 1, "disagree": 0}, "mean_difference": 0.7, "mean_absolute_difference_as_percent_of_the_mean_size": 2.4, "mean_absolute_difference_in_changes_between_members_as_percent_of_their_mean_size": 8.0}, "PBEsol against r²SCAN+rVV10": {"on_each_member's_sign": {"agree": 2, "disagree": 0}, "on_each_pair's_order": {"agree": 1, "disagree": 0}, "mean_difference": 1.2, "mean_absolute_difference_as_percent_of_the_mean_size": 4.1, "mean_absolute_difference_in_changes_between_members_as_percent_of_their_mean_size": 5.3}, "LDA against r²SCAN+rVV10": {"on_each_member's_sign": {"agree": 2, "disagree": 0}, "on_each_pair's_order": {"agree": 1, "disagree": 0}, "mean_difference": -1.05, "mean_absolute_difference_as_percent_of_the_mean_size": 3.6, "mean_absolute_difference_in_changes_between_members_as_percent_of_their_mean_size": 17.3}}}, {"quantity": "the monoclinic phase's static permittivity normal to the film, with its long axis (when stress-free) at about 55° to the film's normal, its twofold axis at about 55° to the film's normal and the normal within its obtuse angle", "methods_and_checks": ["DFT, for one domain at 0 K, from structures that the learned potential PET-MAD proposed. Each functional has its own relaxations. Against measurements, the static permittivity of stress-free cells in r²SCAN+rVV10 had errors of −31 to +145% (8 values) in HfO2 and its alloys and −11 to +27% (6 values) in ZrO2 and its alloys."], "members": [{"member": "n = 0 (Zr32O64)", "r²SCAN+rVV10": 22.0, "r²SCAN": 22.4, "PBEsol": 22.8, "LDA": 21.4}, {"member": "n = 2 (Zr30Si2O64)", "r²SCAN+rVV10": 21.0, "r²SCAN": 21.5, "PBEsol": 21.9, "LDA": 20.8}], "agreement": {"margin": 0.2, "all methods": {"on_each_member's_sign": {"agree": 2, "disagree": 0}, "on_each_pair's_order": {"agree": 1, "disagree": 0}}, "r²SCAN against r²SCAN+rVV10": {"on_each_member's_sign": {"agree": 2, "disagree": 0}, "on_each_pair's_order": {"agree": 1, "disagree": 0}, "mean_difference": 0.45, "mean_absolute_difference_as_percent_of_the_mean_size": 2.1, "mean_absolute_difference_in_changes_between_members_as_percent_of_their_mean_size": 10.0}, "PBEsol against r²SCAN+rVV10": {"on_each_member's_sign": {"agree": 2, "disagree": 0}, "on_each_pair's_order": {"agree": 1, "disagree": 0}, "mean_difference": 0.85, "mean_absolute_difference_as_percent_of_the_mean_size": 4.0, "mean_absolute_difference_in_changes_between_members_as_percent_of_their_mean_size": 10.0}, "LDA against r²SCAN+rVV10": {"on_each_member's_sign": {"agree": 2, "disagree": 0}, "on_each_pair's_order": {"agree": 1, "disagree": 0}, "mean_difference": -0.4, "mean_absolute_difference_as_percent_of_the_mean_size": 1.9, "mean_absolute_difference_in_changes_between_members_as_percent_of_their_mean_size": 40.0}}}]}